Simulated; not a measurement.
{"formula": "ScCo3Zn9", "space_group": "C2/m", "property": "plasma frequency and Fermi velocity", "method": {"name": "r²SCAN", "program": "The DFT code and BoltzTraP2 26.3.1", "known_error": "In our tests on 28 metals, its plasma frequencies missed the measured ones by 13% in the median and were mostly too high, most of all in the magnets Fe and FeSn, at 1.7 and 2.6 times the measured."}, "notes": ["BoltzTraP2 interpolated the bands from 7251 irreducible k-points. The sums over the Fermi surface are at 300 K, without spin–orbit coupling. The plasma frequency is Drude's, unscreened. All electrons are taken to have one mean free path λ, which isn't calculated. Correlations that make electrons heavier are left out.", "These are the figures of the magnetic order that is given, and can change much with that order.", "The remaining notes are on the crystal's structure and ground state.", "r²SCAN puts the magnetic metals Cr, Fe and Co too low in energy beside many of their compounds, so one that has been made can seem unstable, most of all where that element is among its competing phases.", "r²SCAN can give a metal moments that are too large, or that the real one lacks, and can choose the wrong order."], "structure": {"cell": {"a": 4.901, "b": 11.92, "c": 6.593, "beta": 111.25}, "sites": [["Sc", "2a", 0, 0, 0], ["Co", "2c", 0, 0, 0.5], ["Co", "4e", 0.25, 0.25, 0], ["Zn", "2d", 0, 0.5, 0.5], ["Zn", "8j", 0.1134, 0.3902, 0.2162], ["Zn", "8j", 0.1538, 0.1727, 0.3346]], "relaxed_in": "r²SCAN", "starting_structure": "a calculated one from the Alexandria database"}, "values": {"plasma_frequency_eV": 3.51, "rms_fermi_velocity_1e5_m_per_s": 3.89, "resistivity_times_mean_free_path_1e-16_ohm_m2": 17.5, "lowest_plasma_frequency_eV": 2.99, "highest_plasma_frequency_eV": 3.79, "resistivity_times_mean_free_path_along_best_axis_1e-16_ohm_m2": 14.6, "resistivity_times_mean_free_path_along_worst_axis_1e-16_ohm_m2": 25.0, "spin_polarisation_of_current_percent": 42}, "ground_state": {"method": "r²SCAN", "program": "dft", "energy_above_hull_meV_per_atom": 20, "magnetic_order": "ferromagnetic"}, "notes_on_the_results": {"notes": ["The plasma frequency is 3.79 eV at 5° from the normal to the ab plane, 3.70 along b and 2.99 at 5° from a, with a root mean square of 3.51.", "The resistivity times λ is 14.6 × 10⁻¹⁶ Ω m² at 4° from the normal to the ab plane, 16.0 along b and 25.0 at 4° from a, with a harmonic mean of 17.5.", "The mean plasma frequency is 2.96 eV for the majority spin and 1.89 eV for the minority spin, which add in squares. In these sums the two spins have 0.21 and 0.22 states per eV and atom, with root-mean-square velocities of 4.74 and 2.90 × 10⁵ m/s. With one relaxation time, the current's spin polarisation is 42%, in favour of the majority spin."]}, "run_times": {"this_property": ["r²SCAN single point with band energies, 23 runs (13 atoms, 600 k-points, spin-polarised): from 36 s (bands at 320 k-points) to 87 s (bands at 633 k-points) on 16 vCPUs (AMD EPYC), summing to 26 min.", "BoltzTraP2, band interpolation and Boltzmann transport, 4 runs (13 atoms): from 7 s (13 bands, 138 irreducible k-points) to 55 s (14 bands, 2,529 irreducible k-points) on 4 vCPUs (AMD EPYC), summing to 84 s.", "BoltzTraP2, band interpolation and Boltzmann transport (13 atoms, 14 bands, 7,251 irreducible k-points): 3.4 min on 32 vCPUs (AMD EPYC).", "Together these used 8.9 vCPU-hours."]}}